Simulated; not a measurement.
{"property": "adsorption energy", "adsorbate": "Co(iPr-amd)2", "adsorbate_name": "bis(N,N'-diisopropylacetamidinato)cobalt", "adsorbate_formula": "C16H34CoN4", "surface": "bare Cu(111)", "series": ["Adsorption of compounds of Co on bare Cu(111), changing the ligands", "Adsorption of the compounds M(iPr-amd)2 on bare Cu(111), changing the central atom M", "Adsorption of Co(iPr-amd)2 on the metals, nitrides and oxides that meet in selective deposition, changing the surface"], "definition": "The energy of the slab with one adsorbate, less those of the relaxed clean slab and the free adsorbate, so that a negative one means binding. It has no zero-point, thermal or spin–orbit term.", "method": "Plane-wave PAW DFT, with a dipole correction and Gaussian smearing of 0.2 eV, extrapolated to none. r²SCAN+rVV10 relaxed the slabs at a cutoff of 570 eV with a shifted 2×2 mesh, and their energies are single points with a shifted 3×3 mesh. rev-vdW-DF2 and vdW-DF2 each relaxed the lowest structure and its references again, with no search of its own (so a looser form may be lower in it) and with the slab scaled to its own lattice, at 510 eV (570 for vdW-DF2). The free adsorbate is in a box, at Γ with 0.01 eV of smearing, relaxed from a conformer that the learned potential OrbMol chose. The DFT code's cutoffs are the middle of a smooth edge, and its single points have its search for lower electronic states. Its runs with the adsorbate are spin-polarised, with a free moment.", "slab": "The slab was cut from the bulk crystal, with 4 atomic layers. The lowest 2 are held at the bulk's places. Its pattern was then repeated in a wider cell. Its cell has 108 Cu, and one adsorbate on one side, which is 0.67 per nm².", "search": "The learned potential PET-MAD with D3 and another learned potential proposed poses from 240 starts and 48 further moves. DFT took a few steps in 10 trials, and went on to relax 4. The search was for the whole molecule, and didn't look for its reactions, whose products may lie much lower. Starts were put in contact, so a barrier may lie between the gas and a structure here.", "known_errors": "Against 16 measured energies of NH₃ and small organic molecules on Cu, Ag, Au and Pt, r²SCAN+rVV10 failed our check. It missed them by 0.22 eV on average (31% of their mean), always binding too strongly, and changes between like cases by 0.22 eV (42%). The other methods' errors in the energies were 11% in rev-vdW-DF2, 34% in vdW-DF2 and 55% in RPBE (4 cases). None of those adsorbates had Co. Against the RPA on its own structures, on Cu, Ru, Mo and TiN, r²SCAN+rVV10 bound molecules more strongly by 0.42 eV on average (44%, in 38 cases), and atoms and radicals by 0.45 eV (12%, in 17). rev-vdW-DF2 did so by 21% and 13%. In 70 random cases, two searches that were at least as thorough as this one differed by over 0.05 eV in five (by up to 1.2 eV, or about 50%), and in a sixth only one of them found a minimum with the molecule whole. So a lower structure is missed in a few per cent or more. In 25 cases, 1.3 to 2 times the area moved the energy by 0.02 eV on average (1%), and 0.19 at most. On ten metallic faces two more held layers moved CO's and O's energies by 0.06 eV on average (2%), and by 0.13 at most.", "doubts": ["Some of these results are doubtful; see the notes after them."], "adsorption_energy_eV": {"r²SCAN+rVV10": -1.96, "rev-vdW-DF2": -1.55, "vdW-DF2": -0.75}, "agreement": "The 3 functionals agree on the sign. They span 1.21 eV, or 62% of r²SCAN+rVV10's value.", "in_r²SCAN+rVV10": {"geometry": {"about": "A bond here is a distance within 0.4 Å of the sum of two covalent radii, or 0.3 Å with H.", "binding": "Its Co is bonded to 2 Cu of the surface; 2 of its N are each bonded to 1 Cu of the surface. Within the adsorbate 2 Co–N bonds opened.", "bonds_to_the_surface": {"adsorbate Co (which had bonds to 4 N) to surface Cu": {"ang": [2.49, 2.49], "bond_index_ICOBI": [0.2, 0.19]}, "adsorbate N (which had bonds to 2 C and 1 Co) to surface Cu": {"ang": [2.19, 2.19], "bond_index_ICOBI": [0.17, 0.17]}}, "height_of_its_lowest_Co_over_the_outermost_Cu_ang": 2.09, "its_most_changed_bonds_free_and_adsorbed_ang": {"Co–N": [[2.003, 2.752], [2.003, 2.747], [2.0, 1.933], [1.999, 1.935]], "C–N": [[1.328, 1.409], [1.328, 1.409], [1.445, 1.489], [1.445, 1.489]], "C–C": [[1.53, 1.509], [1.529, 1.509], [1.524, 1.532], [1.501, 1.508]]}, "largest_move_in_the_slab_but_for_H_ang": {"Cu": 0.31}, "shortest_distance_to_its_periodic_images_ang": 2.96}, "parts_of_the_energy_eV": {"straining_the_slab": 0.38, "straining_the_adsorbate": 1.89, "between_its_periodic_images_without_the_slab": -0.06, "joining_the_two_in_those_shapes": -4.17}, "rVV10's_term_within_the_whole_eV": -1.63, "bader_charges_e": {"net_on_the_adsorbate's_atoms": -0.28, "at_its_closest_bonds_before_and_after": {"adsorbate Co (which had bonds to 4 N)": [1.18, 0.84], "adsorbate N (which had bonds to 2 C and 1 Co)": [-1.31, -1.16], "surface Cu": [-0.03, -0.06]}}, "dipole_of_the_free_adsorbate_debye": 0.1, "work_function_clean_and_covered_eV": [4.94, 3.57], "d_band_centre_of_the_clean_site_from_the_fermi_level_eV": {"Cu": -2.6}, "moments_muB": {"free_adsorbate": 3.0, "clean_slab": 0.0, "slab_with_the_adsorbate": 2.42, "of_which_on_the_adsorbate_by_hirshfeld": 2.32}, "other_relaxed_structures": [{"binding": "1 of its N is bonded to 1 Cu of the surface.", "closest_bonds": ["adsorbate N (which had bonds to 2 C and 1 Co) to surface Cu, 2.25 Å"], "energy_from_the_same_zero_eV": -1.53}, {"binding": "Its H is near enough to the surface's Cu for a long or partial bond.", "closest_bonds": ["adsorbate H (which had bonds to 1 C) to surface Cu, 2.26 Å"], "moment_muB": 3.0, "energy_from_the_same_zero_eV": -1.44}], "structure": {"about": "In Å, from the slab's nearest atom, with z along the outward normal.", "cell_ang": [[13.081, 0.0, 0.0], [-6.541, 11.329, 0.0], [0.0, 0.0, 30.0]], "adsorbate": ["Co 3.30 -0.63 2.13", "C -0.36 -3.31 3.26", "C 1.03 -3.88 3.46", "C 1.20 -4.22 4.94", "N 2.05 -2.91 3.02", "C 3.28 -3.28 2.93", "C 3.81 -4.66 3.21", "N 4.20 -2.30 2.52", "C 5.42 -2.30 3.37", "C 5.04 -1.87 4.79", "C 6.50 -1.39 2.84", "H -1.12 -4.08 3.42", "H -0.50 -2.93 2.23", "H -0.55 -2.48 3.94", "H 1.11 -4.80 2.86", "H 0.38 -4.86 5.27", "H 2.13 -4.74 5.15", "H 1.17 -3.30 5.53", "H 4.17 -4.74 4.24", "H 3.04 -5.41 3.06", "H 4.64 -4.89 2.54", "H 5.83 -3.32 3.40", "H 5.90 -1.96 5.46", "H 4.72 -0.83 4.78", "H 4.23 -2.47 5.20", "H 6.09 -0.40 2.62", "H 7.31 -1.28 3.56", "H 6.96 -1.82 1.93", "C 6.96 2.04 3.26", "C 5.57 2.61 3.46", "C 5.40 2.95 4.94", "N 4.55 1.65 3.02", "C 3.32 2.01 2.92", "C 2.79 3.40 3.21", "N 2.39 1.04 2.51", "C 1.17 1.04 3.36", "C 0.10 0.12 2.83", "C 1.55 0.61 4.78", "H 7.71 2.81 3.42", "H 7.15 1.21 3.94", "H 7.09 1.68 2.23", "H 5.49 3.54 2.86", "H 4.46 3.46 5.16", "H 5.42 2.03 5.53", "H 6.22 3.59 5.28", "H 1.95 3.63 2.55", "H 2.42 3.47 4.24", "H 3.56 4.15 3.07", "H 0.76 2.06 3.39", "H -0.71 0.01 3.56", "H 0.51 -0.87 2.62", "H -0.36 0.54 1.93", "H 1.88 -0.43 4.77", "H 2.37 1.22 5.19", "H 0.70 0.70 5.45"], "nearest_atoms_of_the_slab": ["Cu 0.00 0.00 0.00", "Cu 6.59 -1.25 0.01", "Cu 2.20 1.24 0.34", "Cu 4.39 -2.50 0.35", "Cu 6.58 1.28 -0.01", "Cu 0.01 -2.53 -0.01", "Cu 4.41 0.01 0.00", "Cu 2.19 -1.28 0.00", "Cu 4.39 -5.04 0.02", "Cu 2.21 3.79 0.02", "Cu 8.76 -2.53 0.01", "Cu -2.17 1.27 0.01", "Cu 0.02 2.54 0.02", "Cu 6.57 -3.80 0.02", "Cu 8.75 2.53 0.02", "Cu -2.16 -3.79 0.02", "Cu 0.02 -5.05 0.02", "Cu 6.57 3.79 0.02", "Cu 2.18 -3.79 0.03", "Cu 4.40 2.54 0.02", "Cu -2.17 -1.27 0.00", "Cu 8.77 0.01 0.01", "Cu 2.21 -6.29 0.03", "Cu 4.39 5.04 0.03", "Cu 0.03 5.03 0.03", "Cu 4.39 -7.55 0.03", "Cu 2.21 6.29 0.03"]}}, "as_the_other_functionals_relaxed_it": {"rev-vdW-DF2": {"lattice_longer_by_percent": 1.3, "bond_from_its_Co_to_Cu_ang": 2.47}, "vdW-DF2": {"lattice_longer_by_percent": 5.4, "binding": "Its Co is bonded to 2 Cu of the surface. Within the adsorbate 2 Co–N bonds opened.", "bond_from_its_Co_to_Cu_ang": 2.71}}, "orbital_levels_from_the_vacuum_eV": {"about": "An empty level within 1.2 eV of the vacuum is left out.", "r²SCAN+rVV10": {"free_adsorbate": {"highest_filled": -4.11, "lowest_empty": -1.81}}}, "notes_on_the_results": {"doubts": ["It counts as whole, but has 2 Co–N bonds stretched by over 18%, and so has gone part of the way to a reaction."]}, "runs_below": "They are those on the slab with its adsorbate, and any that ran out of memory. The references' had like inputs, and are left out with their warnings. The first steps were stopped after six on purpose, which the DFT code can call a failure.", "run_times": ["relaxations with a learned potential, and not DFT (163 atoms): 79 s on one shared H100.", "search for poses with the learned potential PET-MAD-S 1.6.0 and D3 (163 atoms): 3,860 s on 16 vCPUs (AMD EPYC).", "r²SCAN+rVV10 first steps from several poses in the DFT code, 3 runs (163 atoms): 3,739 to 6,575 s each on 16 vCPUs (AMD EPYC, Intel Xeon).", "r²SCAN+rVV10 relaxation, 4 runs (163 atoms): 445 to 3,451 s each on 16 vCPUs (AMD EPYC).", "r²SCAN+rVV10 single point, 3 runs (163 atoms): 625 to 1,220 s each on 32 vCPUs (AMD EPYC).", "rev-vdW-DF2 relaxation (163 atoms): 1,241 s on 16 vCPUs (AMD EPYC).", "rev-vdW-DF2 single point (163 atoms): 661 s on 32 vCPUs (AMD EPYC).", "vdW-DF2 relaxation (163 atoms): 3,125 s on 16 vCPUs (Intel Xeon).", "vdW-DF2 single point (163 atoms): 652 s on 60 vCPUs (AMD EPYC)."]}